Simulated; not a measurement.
{"formula": "Nb2RhSi2", "space_group": "C2/m", "property": "Bader charges", "method": {"name": "r²SCAN, with Bader's analysis of the density", "program": "our DFT code", "known_error": "In our tests on over 100 crystals, our DFT code's and VASP's mean charges of an element differed by 0.01 e in the median, and by about 0.3 e at most, in perchlorates, where our DFT code's match a calculation with all the electrons."}, "notes": ["Sites are numbered by element in the order of the structure's list, and are given only where an element's atoms differ by 0.05 e or more.", "A Bader charge is not an oxidation state: in a salt it's usually smaller, and in an alloy it also counts how the atoms share the space.", "Our own script averages the atoms' charges, and gives any maximum of the density on a bond between two like atoms of a non-metal or metalloid to those atoms.", "Electrons between the atoms, as in an electride, count as an atom's unless the density has a maximum there."], "structure": {"cell": {"a": 10.051, "b": 3.74, "c": 9.205, "beta": 119.1}, "sites": [["Nb", "4i", 0.0223, 0, 0.1846], ["Nb", "4i", 0.1904, 0, 0.6009], ["Rh", "4i", 0.2866, 0, 0.1369], ["Si", "4i", 0.3661, 0, 0.933], ["Si", "4i", 0.4745, 0, 0.6137]], "relaxed_in": "r²SCAN", "starting_structure": "a calculated one from the Alexandria database"}, "values": {"mean_charges_e": {"Nb": 1.06, "Rh": -1.4, "Si": -0.36}, "charges_of_unlike_sites_e": {"Nb1": 1.11, "Nb2": 1.02, "Si1": 0.09, "Si2": -0.81}, "mean_basin_volumes_Å3": {"Nb": 14.7, "Rh": 17.8, "Si": 14.2}}, "ground_state": {"method": "r²SCAN", "program": "our DFT code", "energy_above_hull_meV_per_atom": 57, "magnetic_order": "none"}, "run_times": {"this_property": ["Our DFT code, r²SCAN single point with Bader charges (10 atoms, 675 k-points): 18 s on 16 vCPUs (AMD EPYC)."]}}